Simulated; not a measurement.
{"formula": "La3RuAl3Sn2", "space_group": "P-62m", "property": "Mössbauer parameters", "of": {"nucleus": "99Ru"}, "method": {"name": "r²SCAN", "program": "dft", "known_error": "In our tests its isomer shifts missed 11 measured ones by 0.06 mm/s on average, of a range of 1.9."}, "notes": ["The parameters are for atoms at rest. Velocities are for the γ ray of 89.4 keV. The coupling is eQVzz, for the excited level's tabulated quadrupole moment Q of +231 mb (Stone, IAEA, INDC(NDS)-0833, 2021).", "The isomer shift is against Ru metal, from the density at the nucleus by a straight line that is fitted to the measured shifts of 11 sites. Four of those are complex ions, which we calculated in salts of our own choice. We haven't compared this nucleus's calculated couplings with measured ones.", "Spin–orbit coupling is left out, which can move the gradients at and beside Sn. In our tests it moved some heavy elements' by next to nothing, and Bi's in Bi₂Se₃ by over half."], "structure": {"cell": {"a": 7.513, "c": 4.572}, "sites": [["La", "3f", 0.3889, 0, 0], ["Ru", "1a", 0, 0, 0], ["Al", "3g", 0.7902, 0, 0.5], ["Sn", "2d", "1/3", "2/3", 0.5]], "relaxed_in": "r²SCAN", "starting_structure": "a guess, made by putting other elements into a known structure and scaling its cell"}, "values": {"sites": {"Ru": {"isomer_shift_mm_per_s": -0.23, "quadrupole_coupling_mm_per_s": -0.27, "Vzz_1e21_V_per_m2": -3.46, "asymmetry": 0, "Vzz_axis": "along c"}}}, "ground_state": {"method": "r²SCAN", "program": "dft", "energy_above_hull_meV_per_atom": 113, "magnetic_order": "none"}, "notes_on_the_results": {"notes": ["By Löwdin's projections, Ru's d orbitals hold 7.44 electrons, and dxy + dx²−y² − (dxz + dyz)/2 − dz² is +0.15, with z along the axis of Vzz. These counts move charge from anions to cations, so they compare only between sites with like neighbours, and to about 0.03 electron. A positive imbalance makes Vzz more positive, but uneven p orbitals, which aren't counted, often outweigh it."]}, "run_times": {"this_property": ["r²SCAN single point with electric field gradients (9 atoms, 2,178 k-points): 19 s on 16 vCPUs (AMD EPYC).", "r²SCAN single point with electric field gradients (9 atoms, 1,134 k-points): 40 s on 4 vCPUs (AMD EPYC).", "r²SCAN single point (9 atoms, 539 k-points): 35 s on 4 vCPUs (AMD EPYC).", "Together these used 10 vCPU-minutes."]}}